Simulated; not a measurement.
{"step": "HI* → H* + I*", "covered_by": "(EtCp)*, 3 in the cell, or 1.9 a nm²", "abbreviations": {"EtCp": "ethylcyclopentadienyl, C7H9"}, "face": "Ir(111)", "about": "Part of a network of reactions for the thermal atomic layer deposition of Ir on itself. The slab was cut from the crystal at rev-vdW-DF2's lattice (a = 3.859 Å), and is 11.1 Å thick, with its lowest 67% of atoms held. In rev-vdW-DF2's tests of this slab with Cl, CO and an adatom, a finer k-mesh than the energies' moved an energy of adsorption by up to 0.02 eV (1.0%), a wider cell (where the site was the same) by 0.05 eV (2.3%), and more held layers by 0.06 eV (2.9%), where the percentages are of those energies' mean size.", "method": "Plane-wave PAW DFT in our DFT code. rev-vdW-DF2 made the structures and vibrations, from starts that learned potentials proposed, and r²SCAN+rVV10, optB88-vdW and RPBE are single points on those structures. optB88-vdW is close kin to rev-vdW-DF2, so their agreement shows little. RPBE has no dispersion, so it binds large fragments too weakly, to the slab and to each other. A star marks what is adsorbed. Energies are electronic, with no zero-point energy unless they say so. PET-MAD ran with D3 dispersion. The slab is Ir150, with its lowest 100 atoms held, in a cell of 1.61 nm² by 30 Å, with a dipole correction. Its k-mesh is 2×2 shifted for structures and 3×3 shifted for energies, which are extrapolated from a Gaussian smearing of 0.2 eV. Each energy had a search for lower electronic states. rev-vdW-DF2's also tested for a magnet, and the other methods have spin only where it found one. In a bond or a structure the slab's atoms are marked (s) and the layer's (l), and z is from the slab's highest atom under the layer alone. Atoms count as bonded within 1.22 times the sum of their covalent radii plus 0.1 Å, and hollows of different stacking aren't told apart. Wavenumbers are with the slab held still, so by the reduced mass the stretch of a bond to one of its atoms is too low, by up to about half where that atom is much the lighter. The layer is held still too, so the stretch of a heavy atom's bond to one of its light atoms can be several times too low. The layer's copies are spectators, and whatever the equation names is added to them. Every structure has that same count, which stay whole on the slab but are arranged anew, and its energy is taken against the layer alone, as its own search arranged it, which needn't be the lowest way. What is added can squeeze the spectators into the rest of a small cell, which can cost more than on a wide face at this coverage. Only a metal atom that is added, bare or in a complex, may bond to spectators, and not if one of its ligands is their like. Any other bond to one counts as another species, and so as another step. Whether such a layer would form, or last at a process's temperature, isn't tested here. Each reactant and product is at its lowest found, in a cell of its own with the whole layer.", "the_layer_alone_in_rev-vdW-DF2": {"copies_by_their_bonds": {"C to 1 Ir (×5)": 3}}, "search": "The learned potential PET-MAD began 18 scans and 40 guesses with the bonds half made, tried tops in 80 further arrangements of the spectators, and refined the lowest. DFT tried 2 of its lowest paths, and a lower one may exist. Moves between sites, of the spectators too, are taken to be faster than the step.", "known_errors": ["Against 15 barriers of small molecules on Ru, Rh, Ir and NiAl, derived from measurements (three are those of functionals that match molecular beams, one of them RPBE), the mean absolute error was 0.41 eV (46% of the mean size) in rev-vdW-DF2, 0.50 (55%) in r²SCAN+rVV10, 0.35 (39%) in optB88-vdW and 0.16 (18%) in RPBE. On average rev-vdW-DF2 put the 7 from the gas 0.56 eV (77%) too low, the 5 splittings on the surface 0.29 eV (31%) too low and the 3 recombinations 0.28 eV (22%) too high. In rev-vdW-DF2, 29 differences between them of over 0.2 eV (0.87 on average) were 58% off, and 86% had the right sign. So rev-vdW-DF2 missed our pass mark (0.2 eV and 25%, with differences under 50% off and 85% right in sign). RPBE met it. Trends between faces are barely tested. No measured case had a halogen, a precursor or a large ligand, or was on Mo or a silicide.", "That check is of clean faces. Among spectators only two values were checked, water's binding among O on Ru and CO's barrier to burning among O on Rh (with 0.44 of a layer, against the measured 0.5), and the mean absolute error was 0.18 eV (20% of the mean size) in rev-vdW-DF2, 0.33 (37%) in r²SCAN+rVV10, 0.18 (21%) in optB88-vdW and 0.27 (30%) in RPBE. These are too few for a pass.", "A lower arrangement may exist. A fragment that is no step's reactant has seldom had such a start.", "Of 161 random states and tops on covered faces, a search twice as long from another seed found one lower by over 0.1 eV for 29 (18%), by 1.12 eV at most, and only a higher one for 25. It found one for 1 of the 2 that had none.", "In 14 random cases with no spin in the narrower cells, VASP's r²SCAN+rVV10 gave the saddles' heights over their two ends within 0.008 eV of this program's on average (1.0% of their mean size), and 0.04 eV at worst."], "outcome": "On the lowest proposed path DFT found no saddle, and its start relaxed straight to the products. The top is no stationary point: DFT relaxed it with its reacting coordinates held where PET-MAD's path was highest, and with springs on any other bond within the adsorbate that was about to part.", "reaction_energy_eV": {"covered": {"rev-vdW-DF2": -1.65, "r²SCAN+rVV10": -1.9, "optB88-vdW": -1.53, "RPBE": -1.51, "range": "0.39 eV, 24% of their mean size (0.37 eV without RPBE)", "signs": "agree"}, "clean": {"rev-vdW-DF2": -1.79, "r²SCAN+rVV10": -2.01, "optB88-vdW": -1.71, "RPBE": -1.63}}, "in_rev-vdW-DF2": {"apart": {"HI*": "no bond to the slab", "H*": "H to 1 Ir", "I*": "I to 3 Ir"}, "along_the_path": {"top": {"eV_against_the_top_on_the_structures_mesh": 0.0, "parting_I1–H2_Å": 1.9, "bonded": "H to 1 Ir"}, "after": {"eV_against_the_top_on_the_structures_mesh": -0.81, "parting_I1–H2_Å": 2.95, "bonded": "I to 3 Ir; H to 1 Ir"}}, "at_the_top": {"bonds_to_the_slab_Å": {"H2–Ir(s)": [1.76]}, "own_bonds_Å": {"I1–H2": 1.9}, "bader_charge_e": -0.3, "bader_charges_e": {"I1": -0.3, "H2": 0.0}, "work_function_eV": {"the_layer_alone": 3.85, "with_it": 4.43}, "wavenumbers_cm-1": "16i 39 83 302 391 1085", "to_the_nearest_spectators_Å": ["I1–H(l) 3.01", "I1–H(l) 3.15", "I1–H(l) 3.53"], "structure_Å": "I1 0.00 0.00 3.37; H2 -0.55 -0.07 1.55; Ir(s) -0.75 -0.14 -0.20; H(l) 2.20 -1.82 2.41; H(l) -2.81 0.94 2.32; H(l) 1.32 3.20 2.68"}}, "notes": ["HI* is bound differently on the clean face (I to 1 Ir), so the two faces' values are of unlike states.", "Some of the clean face's values are from a cell of another width.", "Where a top lies below the reactants or the products, the barrier is only the rise to the higher of those."], "doubts": ["The barrier to getting through the layer from the gas has no estimate here, and may be what limits this step.", "Some of these results are doubtful; see the notes after them."], "notes_on_the_results": {"doubts": ["In rev-vdW-DF2 2 of 4 starts of HI* on the clean face didn't stay as they were. The lowest of those became H* + I*, 1.78 eV below the given state, which may be short-lived.", "Another path has a saddle in rev-vdW-DF2, at +0.61 eV from this top."]}, "run_times": ["a search for a fragment's layers with the learned potential PET-MAD (262 atoms): 4,219 s on 16 vCPUs (AMD EPYC).", "anneals by molecular dynamics, and relaxations with a learned potential, and not DFT (198 atoms): 129 s on one shared H100.", "relaxations with a learned potential, and not DFT (198 atoms): 2 s on one shared H100.", "rev-vdW-DF2 relaxation of a slab in our DFT code, 4 runs (198 atoms): 288 to 540 s each on 16 vCPUs (AMD EPYC).", "a run of our DFT code that needed more memory, 3 runs (198 to 200 atoms): 354 to 582 s each on 16 vCPUs (AMD EPYC, Intel Xeon).", "rev-vdW-DF2 single point on a slab in our DFT code, with a search for lower electronic states, 3 runs (198 to 200 atoms): 757 to 1,034 s each on 32 vCPUs (AMD EPYC).", "a search for a fragment's poses with the learned potential PET-MAD (152 atoms): 255 s on 16 vCPUs (AMD EPYC).", "a search for a fragment's poses among spectators with the learned potential PET-MAD (200 atoms): 484 s on 16 vCPUs (AMD EPYC).", "a search for a step's saddles with the learned potential PET-MAD (200 atoms): 2,789 s on 16 vCPUs (AMD EPYC).", "rev-vdW-DF2 search for a saddle and its ends in our DFT code, with the learned potential PET-MAD choosing the steps (200 atoms): 9,564 s on 16 vCPUs (Intel Xeon).", "r²SCAN+rVV10 single point on a slab in our DFT code, with a search for lower electronic states, 2 runs (198 to 200 atoms): 723 to 1,107 s each on 16 vCPUs (AMD EPYC).", "optB88-vdW single point on a slab in our DFT code, with a search for lower electronic states, 2 runs (198 to 200 atoms): 340 to 354 s each on 16 vCPUs (AMD EPYC, Intel Xeon).", "RPBE single point on a slab in our DFT code, with a search for lower electronic states, 2 runs (198 to 200 atoms): 225 to 311 s each on 16 vCPUs (AMD EPYC).", "rev-vdW-DF2 single point on a slab in our DFT code, with a search for lower electronic states (198 atoms): 130 s on 16 vCPUs (AMD EPYC).", "rev-vdW-DF2 force constants of an adsorbate by finite differences in our DFT code (200 atoms): 785 s on 16 vCPUs (AMD EPYC)."]}